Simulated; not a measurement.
{"formula": "CaGe4O9", "space_group": "C2", "property": "point defect", "of": {"defect": "N on O's site", "site": ["O", "2a", 0, 0.2295, 0]}, "method": {"name": "r²SCAN supercell at one k-point, searched from several starting structures in PBEsol, relaxed in VASP, given its energies by single points in our DFT code, corrected for its size, and set against HSE06's band edges", "program": "VASP 6.6.1 for the supercells' structures, with our DFT code for their energies, our DFT code for the band edges and the permittivity, and pydefect 0.10.1 for the correction", "known_error": "Twenty-four acceptors' levels were 0.26 eV from measured ones on average, and mostly too deep; formation energies were 0.5 eV off for Schottky and Frenkel pairs, nearly all in halides, and a like calculation of neutral oxygen vacancies was 0.8 eV off. All those tests but the oxygen vacancies' had VASP's energies for the supercells, and not our DFT code's. The cells weren't relaxed again in our DFT code, which would usually change the energies only slightly. A capture's relaxation and emission peak are more sensitive to that."}, "notes": ["The remaining notes are on the crystal's structure and ground state.", "The gap in r²SCAN is typically 20 to 30% too narrow, by our tests."], "caution": "Some of these results are doubtful; see the notes after them.", "values": {"host_band_gap_eV": 5.17, "stable_charges": null, "transition_levels": [{"charges": "+3/+1", "above_valence_band_eV": null, "below_conduction_band_eV": null}, {"charges": "+1/0", "above_valence_band_eV": null, "below_conduction_band_eV": null}, {"charges": "0/-1", "above_valence_band_eV": 2.55, "below_conduction_band_eV": 2.61}], "formation_energy_with_fermi_level_at_valence_band_top_eV": {"+3": null, "+2": null, "+1": null, "0": 2.87, "-1": 5.42}, "formation_energy_with_fermi_level_in_mid_gap_eV": 2.84, "growth_for_these_energies": {"favours_the_defect": "most", "chemical_potentials_from_elements_at_0_K_eV": {"N": -1.03, "O": -2.73}, "in_equilibrium_with": ["the phases into which the crystal would decompose, in its place", "elemental Ge", "N₂ gas at 1000 K and 1 bar", "solid GeO₂ from the Materials Project"]}, "unpaired_electrons": {"+3": null, "+1": 0, "0": 1, "-1": 0}, "capture_of_a_carrier": {"charge_before": 0, "captures": "electron", "zero_phonon_line_eV": 2.61, "relaxation_energy_eV": 1.36, "mean_phonon_energy_meV": 61, "huang_rhys_factor": 22.5, "classical_barrier_to_nonradiative_capture_eV": 0.29, "emission_peak_if_radiative_eV": 1.25, "emission_width_at_300_K_eV": 0.74}}, "structure": {"cell": {"a": 7.208, "b": 11.119, "c": 4.715, "beta": 116.13}, "sites": [["Ca", "2a", 0, 0, 0], ["Ge", "2a", 0, 0.6865, 0], ["Ge", "2b", 0, 0.5105, 0.5], ["Ge", "4c", 0.2249, 0.286, 0.3173], ["O", "2a", 0, 0.2295, 0], ["O", "4c", 0.1051, 0.8168, 0.8467], ["O", "4c", 0.1441, 0.5718, 0.8755], ["O", "4c", 0.2017, 0.4211, 0.4918], ["O", "4c", 0.2218, 0.6731, 0.4023]], "relaxed_in": "r²SCAN", "starting_structure": "a calculated one from the Open Quantum Materials Database"}, "ground_state": {"method": "r²SCAN", "program": "our DFT code", "energy_above_hull_meV_per_atom": 27, "magnetic_order": "none"}, "notes_on_the_results": {"notes": ["Charges from +3 to −1 were calculated, in a supercell of 70 atoms whose images lie 10.1 Å apart. There, at one mean-value k-point, away from Γ, VASP relaxed 18 defect structures with PBEsol, and then, with r²SCAN, the best at each charge that the defect held. A relaxation stops, often at its first step in the second functional, once it is predicted to gain under 4 meV more in the first or 8 meV in the second, and that gain is counted. One that runs out of steps may have up to 50 meV left. The size correction (after Kumagai and Oba) uses a static permittivity of 11.2 to 12.0 by axis. Of three sites it is on the one that is lowest at a charge of −1, by 0.20 and 0.29 eV in PBEsol. Its other charges were started only there, and on another site its levels may differ. Of the five sites that O has, only three were calculated.", "Aligned by the mean electrostatic potential, HSE06's valence-band top lies 0.84 eV below r²SCAN's, and its conduction-band bottom 0.33 eV above r²SCAN's, whose gap is 4.00 eV with the supercell's settings. Unless it is said below, a deep level stays put while those edges move, so its depth changes by that edge's shift.", "The formation energies and levels are from single points in our DFT code with r²SCAN, at the same k-point, on the structures that VASP relaxed: the perfect cell's and the defect's at charges of +3, +2, +1, 0 and −1. The elements' energies are our DFT code's too, as the chemical potentials are. The structures, the spins, the orbitals that decide which states count and the relaxation that follows a capture are VASP's. So are r²SCAN's own gap and band edges above, and the energy by which the perfect crystal traps a carrier, which therefore compares only roughly with the energies here.", "At a charge of −1, it has 2 Ge at 1.75 Å and 1 Ca at 2.40 Å, where O had 2 Ge at 1.77 Å and 1 Ca at 2.55 Å. At a charge of 0, with one unpaired electron and 79% of the atoms' spin on one N, it has 2 Ge at 1.84 Å and 1 Ca at 2.52 Å, where O had 2 Ge at 1.77 Å and 1 Ca at 2.55 Å. At a charge of +3, it has 1 O at 1.23 Å, 1 Ge at 1.95 Å and 1 Ca at 2.53 Å, where O had 2 Ge at 1.77 Å and 1 Ca at 2.55 Å (of which 1 Ge is now 3.77 Å away), and lies 1.5 Å off the site, and one O atom has moved 1.1 Å off its site.", "These energies put the crystal 27 meV per atom above its competing phases of other formulas, which is within the functional's error, so it is taken as level with them, which narrows the chemical potentials' range or fixes them.", "At a charge of 0 the defect can capture an electron from the conduction-band bottom, which frees 2.61 eV. The atoms then move, by 2.5 amu^½ Å in mass-weighted distance, and give 1.36 eV to phonons, so the emission peaks at 1.25 eV. Of that relaxation, 0.51 eV is the correction for the cell's size, mostly for the ions' polarisation beyond it. The motion and its forces are only those within the cell. By the forces that set off that motion, the phonons' mean energy is 61 meV, and so the Huang–Rhys factor is 22. That makes the band 0.68 eV wide at half its height in the cold, and 0.74 eV at 300 K. The two states' parabolas cross 0.29 eV up, which is the classical barrier to capture without light. Any error in HSE06's gap passes into these energies. Stiff modes rule the phonons' mean energy, so the Huang–Rhys factor is a lower bound. The electron is taken from its band's edge, though by this method it first traps itself in this crystal, by perhaps 0.19 eV, which would lower the zero-phonon line by as much. In our tests in GaN, this method's emission peaks were 0.15 to 0.9 eV too low.", "The closed shell at a charge of +1 came out unstable beside a stable open one, from whose structure it wasn't started. So a lower form or spin of it may have been missed, and its energy and levels aren't settled.", "These numbers aren't settled, and are only for information. With the Fermi level at the valence-band top, the formation energy came out at 2.35 eV at a charge of +1.", "N₂ and O₂ are taken as no richer than at 1000 K and 1 bar, and all else is at 0 K. With the Fermi level near enough to the valence-band top its energy may be below zero, and if so it would form until it had pushed the Fermi level back.", "Its structure at a charge of +1 isn't described here, and may differ by bonds that are broken or made. No charge more positive than +3 was calculated, though it may reach one, so a level may be missing, and the formation energy too high. Only the nearest neighbours are listed, so longer bonds may be left out. HSE06 often makes so wide a gap too narrow, by a few tenths of an eV or, in the widest, by over 2 eV, so levels may lie further from one edge or both than is given, and one just inside the true gap may be missed. The edges' error also passes into the formation energies of charged states, and of those with a shallow or localised carrier.", "At one or more charges, the potentials at the distant atoms, on which the correction for the supercell's size is aligned, disagree among themselves. So that correction is unusually uncertain there, and the values that it's likeliest to spoil aren't given.", "With two or more holes, this defect may have a lower structure than the search found, since the atoms around it can then bond or move in more ways than were tried. So the values that this is likeliest to change aren't given, and the others are for the structures that were found."]}, "run_times": {"this_property": ["Our DFT code, r²SCAN single point, 7 runs: from 13 s (14 atoms, 60 k-points) to 82 s (70 atoms, 1 k-point, spin-polarised) on 4 vCPUs, summing to 5.3 min.", "Our DFT code, HSE06 single point with band energies (14 atoms, 36 k-points, bands at 3 k-points): 48 s on 16 vCPUs (AMD EPYC).", "Our DFT code, r²SCAN single point with band energies (14 atoms, 105 k-points, bands at 4 k-points): 20 s on 4 vCPUs (AMD EPYC).", "Our DFT code, r²SCAN DFPT Γ-point phonons, permittivity and Born charges with their ground state (14 atoms, 60 k-points, further k-points of its own for the field's response): 36 s on 16 vCPUs (AMD EPYC).", "pydefect, finite-size charge corrections, 21 runs: 2 s each on 4 vCPUs, summing to 42 s.", "Its runs, timed or not, include those on the perfect crystal, and any on an element, but not those behind its hull of competing phases."]}}